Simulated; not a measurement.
{"formula": "TiSe2", "space_group": "P-3m1", "property": "the optical frequencies, with the atoms that move in each", "method": {"name": "lattice dynamics at Γ, starting from the crystal as relaxed in AM05", "program": "VASP 6.6.1", "run_in": "AM05", "as_run": ["VASP calculated the vibrations at Γ from displacements in AM05, for the relaxed crystal."], "in_general": "The harmonic frequencies at the zone centre of the primitive cell are calculated in the ground state's own method and magnetic order, for a metal or an insulator. They leave out the longitudinal shift, anharmonicity and the rest of the zone, so they can't show that a crystal is stable. Against 15 or more crystals' measurements, r²SCAN's and HSE06's highest frequency was typically 2 or 3% off, more if soft. Our DFT code gives the force constants, or VASP the forces on displaced atoms, from which our own scripts take them. The scripts impose the crystal's symmetry and the acoustic sum rule, and find the modes."}, "notes": ["VASP calculated the vibrations at Γ from displacements in AM05, for the relaxed crystal."], "structure": {"cell": {"a": 3.47, "c": 6.338}, "sites": [["Ti", "1a", 0, 0, 0], ["Se", "2d", "1/3", "2/3", 0.2445]], "relaxed_in": "AM05", "starting_structure": "a measured one from the Crystallography Open Database"}, "values": {"lowest_optical_vibration_at_Γ_in_cm⁻¹": 137, "highest_vibration_at_Γ_without_the_longitudinal_shift_in_cm⁻¹": 297}, "notes_on_the_results": {"notes": ["Optical vibrations at Γ in cm⁻¹, each with the element that has the largest share of its kinetic energy: 137 (×2, 100% Se), 154 (×2, 77% Ti), 194 (100% Se), 297 (77% Ti).", "Each element's frequency in cm⁻¹, if one of its atoms moved in every primitive cell, all in step, with the other atoms held, as a root mean square over sites and directions: Ti 186 and Se 133. That leaves out the forces between an atom and its own copies, the nearest 3.5 Å away, so an atom that moved alone could be far faster. The root mean square of all the frequencies at Γ, with the three acoustic ones as zero, is 153 cm⁻¹."]}, "run_times": {"this_calculation": ["VASP, AM05 forces in one displaced cell for Γ phonons, 3 runs (3 atoms, 3,600 k-points): 2.0 to 2.8 min each on 16 vCPUs, summing to 7.1 min."]}}